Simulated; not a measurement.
{"formula": "CeGdS3", "space_group": "Pnma", "property": "magnetic ordering temperature, exchange couplings and magnons", "method": {"name": "r²SCAN fit to collinear orders' energies, with a classical Monte Carlo", "program": "The DFT code and UppASD 6.0.2", "known_error": "Our tests had too few crystals with such spins to give its error."}, "notes": ["These values belong to the calculated collinear order, which may well not be the real one, and another order would have others.", "The couplings are from the energies of collinear orders, with the relaxed crystal held. 31 runs were made, in cells of up to 40 atoms, of which 4 are left out, for moments that changed their sizes or directions. The k-meshes have 24 to 40 points. The order's distortion, which is averaged out of the structure, is left out of these runs too. It lowers the calculated order, so the model can understate that order's stability and its ordering temperature.", "The Curie–Weiss temperature is much rougher than an ordering temperature, and can have the wrong sign where couplings compete.", "The model leaves out the spins' dipolar energy, which matters where they order at a few kelvin.", "The remaining notes are on the crystal's structure and ground state.", "r²SCAN leaves the 4f electron of trivalent Ce at the Fermi level, which can make an insulator a metal. A partly filled 4f shell has several states in r²SCAN, and a calculation can end in one that is up to 0.1 eV per atom above the lowest.", "Beside the open 4f shell of trivalent Ce, Eu or Yb, the gap in r²SCAN usually opens at the 4f levels, and was 4 to 8 times too narrow in our tests on five oxides.", "r²SCAN can choose the wrong magnetic order, or give one to a crystal that really has none."], "caution": "Some of these results are doubtful; see the notes after them.", "structure": {"cell": {"a": 7.455, "b": 4.034, "c": 15.486}, "sites": [["Ce", "4c", 0.1423, 0.25, 0.202], ["Gd", "4c", 0.2676, 0.25, 0.9564], ["S", "4c", 0.012, 0.25, 0.3945], ["S", "4c", 0.1498, 0.25, 0.7829], ["S", "4c", 0.3734, 0.25, 0.5636]], "relaxed_in": "r²SCAN", "starting_structure": "a guess, made by putting other elements into another crystal's structure, and relaxing or resizing it with learned potentials"}, "values": {"curie_temperature_K": null}, "ground_state": {"method": "r²SCAN", "program": "dft", "energy_above_hull_meV_per_atom": 0, "magnetic_order": "ferrimagnetic", "kind_of_order_is_decided_in_this_method": false}, "notes_on_the_results": {"notes": ["Those differ slightly, which adds to the error of any difference between the runs, and can by itself fail a check.", "The fit is too poor for any of the figures below to be given as a value. Such a misfit comes from couplings of more than two spins, from orbitals that are filled differently in different orders, or from longer couplings than could be fitted.", "They are fitted to E = −Σ J e·e over pairs of unit vectors, so a positive J favours parallel spins. There are 7 couplings, out to 4.5 Å, which take in those of longer bonds. Of the couplings, 5 are too small to tell from none, and taken as none. The fit misses the energies by 19 meV per spin, where those energies span 75 meV per spin. The spins are Ce 1.0 and Gd 7.0 μB, by the orders' net moments. Spin–orbit coupling is left out, and the functional describes the f moments of Ce badly, so what follows may be far from the truth.", "The chief couplings in meV, each with the first atom's number of such neighbours and how their spins lie: Ce–Ce −49.4 (2 at 4.03 Å, parallel); Gd–Gd −18.5 (2 at 4.23 Å, opposed).", "All of one atom's couplings add up to: Ce −98.8, Gd +37.1 meV. In such a sum each counts as positive where it favours this order. In the model, parallel spins lie 19 meV per spin above this order, with the structure held.", "Cooled in UppASD, the model ends in a spiral or canted state, 49 meV per spin below this order. In that state the Ce–Ce pairs at 4.03 Å that are parallel in this order have a mean cosine of −1.00.", "In a classical Monte Carlo (UppASD) it is disordered even at a twenty-fifth of the 382 K of mean field, so no ordering temperature or magnons are given. Its couplings of over a twentieth of the strongest join the spins only into chains. The Curie–Weiss temperature is −148 K for these classical spins. In a ferrimagnet the Curie–Weiss temperature describes only the susceptibility far above the transition, and says little about the transition itself.", "With the same couplings, quantum spins that all had one S would have mean-field and Curie–Weiss temperatures (S + 1)/S times as large as these classical ones. But the model's moments differ in size, and if the real spins do too, no such factor holds.", "The remaining notes are on the crystal's structure and ground state.", "Learned potentials relaxed some other structures of this formula and put them higher, and DFT didn't calculate them, so one may still be lower.", "The magnetic order is undecided, since the lowest states are too close to rank with confidence.", "A distortion to a lower symmetry shifts atoms by up to 0.02 Å, which is averaged out in the structure that is given."]}, "run_times": {"this_property": ["r²SCAN single point, 25 runs (spin-polarised): from 3.8 min to 91 min (both of those: 40 atoms, 24 k-points) on 16 vCPUs, summing to 10 h.", "r²SCAN single point, 3 runs (20 atoms, 40 k-points, spin-polarised): 2.2 to 5.4 min each on 4 vCPUs (AMD EPYC), summing to 10 min.", "r²SCAN single point, 2 runs (40 atoms, 24 k-points, spin-polarised): 16 to 45 min each on 32 vCPUs (Intel Xeon).", "r²SCAN single point, with its SCF unconverged, 4 runs (20 atoms, 40 k-points, spin-polarised): 8.6 to 9.2 min each on 4 vCPUs (AMD EPYC), summing to 35 min.", "r²SCAN single point, with its SCF unconverged, 2 runs (40 atoms, 24 k-points, spin-polarised): 7.6 to 13 min each on 16 vCPUs (Intel Xeon).", "r²SCAN single point (40 atoms, 24 k-points, spin-polarised): 2.7 min on 16 vCPUs (Intel Xeon).", "UppASD, classical Heisenberg Monte Carlo temperature scan with the model's ground state (16 spins and 16 couplings per cell, supercells of some thousands of spins): 26 s on 16 vCPUs (AMD EPYC).", "Together these used 205 vCPU-hours."]}}